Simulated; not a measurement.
{"material": "amorphous Ge₂₇Ag₁₈Te₃₀Se₂₅", "family": "infrared chalcogenide glasses", "design": {"base": "Ge", "second": "Te", "second_percent": 30, "third": "Se", "third_percent": 25, "fourth": "Ag", "fourth_percent": 18}, "nominal_atomic_percent": {"Ag": 18.0, "Ge": 27.0, "Se": 25.0, "Te": 30.0}, "method": "One cell of this glass, which learned potentials quenched from the melt and DFT then relaxed. One cell's values scatter about the glass's. The melts were cooled under a load, which was chosen to bring six trial glasses near their measured densities. So fast a quench leaves more disorder than a real glass has, and the composition may really crystallise or unmix. VASP then calculated the cells in r²SCAN+rVV10 at one k-point, without spin. A learned potential proposes how the ions follow a strain or a field, and directions in which it slides are pinned. That can leave one cell's modulus a fifth too high. The moduli are Voigt's averages, an upper bound. Neighbours are counted within 0.4 Å of the sum of their covalent radii but not across four-membered rings, and their means are over the atoms. The mean bond length averages each kind of bond's median. The formation energy is from the elements' crystals and molecules, with no correction. The electrons' responses are plain r²SCAN's. The spectrum is of independent electrons on a finer mesh, with the empty bands raised by HSE06's shift. Tauc's line is fitted where α is 100,000 to 400,000 per cm. The index is at 1550 nm, from that spectrum alone. The index leaves out the defects' absorption, below the Tauc gap or under 0.25 eV in r²SCAN. A nearly gapless cell's index can be a fifth from the others'.", "check_against_measurements": {"summary": "Against measurements on chalcogenide films and glasses, this method's mean error, and its root-mean-square error in a change, were: density 3% low and 4% (32 cases, and 1 with no value); Young's modulus 14% low and 20% (32 cases); index 7% high and 11% (18 cases); dielectric constant κ 4% high and 24% (8 cases, and 2 with no value); Tauc gap 22% low and 29% (27 cases). Over amorphous materials of all sorts, they were 1% high and 2% for 50 bond lengths, and 1% high and 13% for 53 coordination numbers. Between like materials the Tauc gap did no better than predicting no change. There were too few cases to judge dielectric constant κ. No formation energy or thermal conductivity was compared.", "properties": {"density": {"bar": "met", "least_change_taken_as_resolved": "10%"}, "Young's modulus": {"bar": "missed, with an error in a change of 20%, against a bar of 13% and 44% for predicting no change", "least_change_taken_as_resolved": "22%"}, "refractive index": {"bar": "missed, with an error in a change of 11%, against a bar of 3.5% and 22% for predicting no change", "least_change_taken_as_resolved": "13%"}, "mean bond length": {"bar": "missed, with an error in a change of 2.7% among films, against a bar of 2% and 22% for predicting no change", "least_change_taken_as_resolved": "4%"}, "mean coordination number": {"bar": "missed, with an error in a change of 13% (15% among films), against a bar of 10% and 69% for predicting no change", "least_change_taken_as_resolved": "17%"}}, "failed": {"Tauc gap, between like materials": "an error in a change of 29%, against a bar of 9% and 24% for predicting no change"}}, "atoms_in_the_cell": {"Ag": 18, "Ge": 27, "Se": 25, "Te": 30}, "density_g_per_cm3": 5.705, "youngs_modulus_gpa": 25.301, "mean_coordination": 3.58, "mean_bond_length_angstrom": 2.666, "formation_energy_ev_per_atom": -0.052, "bulk_modulus_gpa": 22.727, "shear_modulus_gpa": 9.624, "failures": [], "structure_from_the_learned_potential": {"cubic_cell_side_angstrom": 13.996, "positions_angstrom": {"Ag": [[11.879, 7.161, 6.997], [13.21, 6.639, 9.84], [7.356, 11.718, 0.806], [5.325, 0.6, 6.216], [13.967, 9.182, 6.721], [2.344, 12.173, 10.338], [1.297, 9.816, 11.853], [1.547, 12.523, 13.104], [4.856, 10.151, 8.527], [11.284, 0.75, 12.214], [0.887, 13.884, 2.901], [12.35, 9.561, 10.934], [4.379, 8.316, 6.221], [5.0, 13.532, 1.925], [9.816, 7.117, 3.098], [9.536, 2.852, 9.274], [0.43, 12.385, 8.248], [9.892, 12.105, 2.083]], "Ge": [[3.934, 9.443, 12.23], [6.054, 4.08, 13.512], [2.978, 11.501, 4.636], [10.198, 4.55, 1.181], [8.786, 3.488, 3.991], [9.374, 13.395, 11.209], [5.696, 12.053, 11.857], [9.613, 10.877, 13.582], [13.03, 1.806, 2.241], [0.326, 6.702, 5.773], [12.907, 8.824, 0.754], [9.067, 10.675, 7.162], [2.36, 3.433, 12.346], [12.375, 1.307, 8.365], [1.075, 4.993, 3.288], [9.735, 13.632, 6.96], [2.086, 5.697, 7.25], [6.692, 11.191, 4.585], [7.951, 6.573, 6.561], [2.638, 2.361, 0.577], [5.191, 7.837, 13.676], [8.798, 6.936, 11.994], [1.698, 6.203, 0.093], [13.185, 9.983, 4.404], [5.702, 4.519, 5.831], [9.935, 8.029, 9.842], [1.916, 2.291, 8.907]], "Se": [[0.797, 0.797, 0.425], [8.042, 5.22, 2.234], [12.351, 8.099, 2.969], [0.842, 4.413, 8.839], [0.639, 0.996, 7.394], [13.562, 4.488, 5.0], [4.829, 1.569, 0.238], [11.685, 13.038, 8.417], [3.353, 4.037, 5.993], [9.799, 4.728, 12.672], [6.176, 9.84, 11.169], [6.411, 6.472, 12.101], [13.948, 5.058, 1.213], [6.161, 6.676, 4.899], [6.418, 2.649, 4.575], [4.503, 4.039, 11.479], [1.325, 5.513, 11.861], [9.696, 10.95, 11.141], [7.356, 13.487, 12.727], [4.72, 12.843, 9.863], [1.928, 7.107, 3.958], [9.976, 6.021, 5.515], [4.703, 9.947, 3.909], [1.527, 1.551, 11.143], [6.943, 4.769, 7.847]], "Te": [[7.464, 13.213, 3.157], [8.057, 3.062, 11.685], [9.359, 8.228, 0.267], [2.304, 10.735, 7.009], [11.067, 0.467, 0.906], [1.528, 8.754, 0.48], [12.187, 2.631, 10.552], [6.275, 12.07, 6.955], [7.666, 8.513, 8.298], [3.426, 13.987, 4.2], [11.57, 9.704, 8.114], [8.716, 9.546, 4.683], [11.27, 11.919, 4.468], [4.495, 2.282, 8.351], [2.962, 3.233, 3.003], [10.793, 5.628, 9.163], [12.081, 7.409, 12.741], [1.181, 8.457, 9.371], [12.231, 11.289, 0.397], [8.152, 0.328, 9.04], [13.745, 12.048, 11.043], [10.68, 2.371, 6.71], [5.076, 1.472, 10.919], [12.763, 0.304, 4.569], [3.678, 7.227, 8.748], [4.138, 5.888, 1.121], [8.922, 2.2, 1.431], [4.052, 11.662, 13.896], [6.821, 8.988, 1.39], [1.086, 11.103, 2.868]]}}, "structure_relaxed_by_dft": {"cubic_cell_side_angstrom": 14.136, "positions_angstrom": {"Ag": [[11.952, 7.338, 7.04], [13.565, 6.923, 9.479], [7.35, 11.723, 0.89], [4.523, 14.133, 6.729], [13.952, 9.292, 6.541], [2.417, 11.984, 10.54], [1.184, 9.937, 12.162], [1.649, 12.684, 13.27], [5.399, 9.911, 8.755], [11.018, 1.061, 12.165], [0.745, 14.112, 2.968], [12.54, 9.86, 11.123], [4.524, 8.576, 6.36], [5.0, 13.823, 2.062], [9.868, 7.307, 3.208], [9.789, 2.385, 9.658], [0.657, 12.585, 8.411], [9.892, 12.463, 2.008]], "Ge": [[3.947, 9.537, 12.388], [6.068, 4.205, 13.588], [2.826, 11.518, 4.568], [10.336, 4.633, 1.143], [8.84, 3.576, 3.973], [9.369, 13.48, 11.356], [5.749, 12.09, 12.084], [9.641, 10.949, 13.729], [13.046, 1.858, 2.233], [0.434, 6.899, 5.802], [12.989, 8.893, 0.639], [9.226, 10.646, 7.302], [2.368, 3.545, 12.498], [12.62, 1.353, 8.486], [1.102, 5.096, 3.272], [9.875, 13.8, 7.124], [2.27, 5.845, 7.248], [6.67, 11.223, 4.684], [8.134, 6.541, 6.682], [2.572, 2.344, 0.56], [5.252, 7.93, 13.856], [8.862, 6.975, 11.988], [1.776, 6.338, 0.047], [13.138, 10.12, 4.275], [5.835, 4.586, 5.83], [10.289, 8.195, 10.036], [1.985, 2.4, 8.976]], "Se": [[0.742, 0.784, 0.426], [8.198, 5.359, 2.238], [12.409, 8.188, 2.857], [0.98, 4.543, 8.825], [0.714, 1.039, 7.49], [13.687, 4.73, 4.992], [4.718, 1.458, 0.184], [11.896, 13.24, 8.54], [3.496, 4.105, 6.054], [9.915, 4.794, 12.745], [6.316, 9.891, 11.388], [6.465, 6.521, 12.265], [0.03, 5.154, 1.141], [6.322, 6.811, 5.061], [6.469, 2.8, 4.45], [4.547, 3.978, 11.565], [1.443, 5.68, 11.938], [9.769, 11.052, 11.252], [7.395, 13.54, 12.937], [4.734, 12.834, 10.086], [2.008, 7.198, 3.924], [10.167, 6.085, 5.591], [4.675, 9.979, 3.941], [1.513, 1.653, 11.209], [7.12, 4.682, 7.847]], "Te": [[7.413, 13.254, 3.224], [8.179, 3.103, 11.768], [9.521, 8.269, 0.164], [2.129, 10.724, 6.957], [11.112, 0.565, 0.753], [1.534, 8.874, 0.57], [12.511, 2.737, 10.701], [6.243, 12.006, 7.11], [7.967, 8.422, 8.485], [3.297, 14.052, 4.262], [11.803, 9.914, 8.165], [8.798, 9.651, 4.762], [11.228, 12.109, 4.4], [4.552, 2.134, 8.441], [2.932, 3.264, 2.981], [11.135, 5.773, 9.292], [12.298, 7.525, 12.653], [1.49, 8.639, 9.645], [12.262, 11.346, 0.386], [8.059, 0.12, 9.163], [13.956, 12.262, 11.173], [10.748, 2.401, 7.018], [4.944, 1.321, 11.101], [12.689, 0.399, 4.542], [3.888, 7.348, 8.852], [4.203, 5.921, 1.127], [9.007, 2.314, 1.383], [4.116, 11.725, 14.122], [6.991, 8.977, 1.416], [0.889, 11.321, 2.758]]}}, "run_times": ["melt and quench on the learned potential PET-MAD-S 1.6, 6 runs (100 atoms): 2,725 to 4,035 s each on 4 vCPUs (AMD EPYC, Intel Xeon).", "r²SCAN+rVV10 relaxation in VASP, 6 runs (100 atoms): 582 to 1,880 s each on 16 vCPUs (AMD EPYC, Intel Xeon).", "a step, with no result, 4 runs: 81 to 106 s each on 16 vCPUs (AMD EPYC, Intel Xeon).", "r²SCAN+rVV10 elastic constants in VASP, 6 runs (100 atoms): 685 to 1,287 s each on 16 vCPUs (AMD EPYC, Intel Xeon).", "HSE06 levels in VASP, 4 runs (100 atoms): 166 to 258 s each on 16 vCPUs (AMD EPYC, Intel Xeon).", "r²SCAN optical spectrum in VASP, 4 runs (100 atoms): 599 to 927 s each on 16 vCPUs (AMD EPYC)."]}